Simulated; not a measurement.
{"formula": "Hf5TiRu4", "space_group": "P4/mmm", "property": "plasma frequency and Fermi velocity", "method": {"name": "r²SCAN", "program": "The DFT code and BoltzTraP2 26.3.1", "known_error": "In our tests on 28 metals, its plasma frequencies missed the measured ones by 13% in the median and were mostly too high, most of all in the magnets Fe and FeSn, at 1.7 and 2.6 times the measured."}, "notes": ["The sums over the Fermi surface are at 300 K, without spin–orbit coupling. The plasma frequency is Drude's, unscreened. All electrons are taken to have one mean free path λ, which isn't calculated. Correlations that make electrons heavier are left out.", "These are the figures of the magnetic order that is given, and can change much with that order.", "The remaining notes are on the crystal's structure and ground state.", "r²SCAN can give a metal moments that are too large, or that the real one lacks, and can choose the wrong order."], "caution": "Some of these results are doubtful; see the notes after them.", "values": {"plasma_frequency_eV": 3.1, "rms_fermi_velocity_1e5_m_per_s": 3.59, "resistivity_times_mean_free_path_1e-16_ohm_m2": 21.8, "lowest_plasma_frequency_eV": 2.54, "highest_plasma_frequency_eV": 3.35, "resistivity_times_mean_free_path_along_best_axis_1e-16_ohm_m2": 18.5, "resistivity_times_mean_free_path_along_worst_axis_1e-16_ohm_m2": 34.2}, "structure": {"cell": {"a": 3.24, "c": 16.621}, "sites": [["Hf", "1a", 0, 0, 0], ["Hf", "2g", 0, 0, 0.1946], ["Hf", "2g", 0, 0, 0.3884], ["Ti", "1d", 0.5, 0.5, 0.5], ["Ru", "2h", 0.5, 0.5, 0.0971], ["Ru", "2h", 0.5, 0.5, 0.291]], "relaxed_in": "r²SCAN", "starting_structure": "a calculated one from the Alexandria database"}, "ground_state": {"method": "r²SCAN", "program": "dft", "energy_above_hull_meV_per_atom": 18, "magnetic_order": "antiferromagnetic"}, "notes_on_the_results": {"notes": ["The plasma frequency is 3.35 eV in the ab plane and 2.54 along c, with a root mean square of 3.10. On their own k-mesh, these sums have 0.50 states per eV and atom at the Fermi level.", "The resistivity times λ is 18.5 × 10⁻¹⁶ Ω m² in the ab plane and 34.2 along c, with a harmonic mean of 21.8.", "A check of the slopes at some points suggests that the interpolation makes the plasma frequency about 4% too low."]}, "run_times": {"this_property": ["r²SCAN single point with band energies, 43 runs (20 atoms, 256 k-points, spin-polarised): from 65 s (bands at 30 k-points) to 5.0 min (bands at 349 k-points) on 16 vCPUs, summing to 2.0 h.", "BoltzTraP2, band interpolation and Boltzmann transport, 6 runs (20 atoms, 22 bands): from 5 s (30 irreducible k-points) to 71 s (2,646 irreducible k-points) on 4 vCPUs (AMD EPYC), summing to 1.8 min.", "BoltzTraP2, band interpolation and Boltzmann transport (20 atoms, 22 bands, 7,329 irreducible k-points): 4.9 min on 32 vCPUs (Intel Xeon).", "Together these used 35 vCPU-hours."]}}